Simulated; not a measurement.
{"material": "amorphous Nb₀.₈Zr₀.₂O₂.₄ on monolayer WSe₂", "family": "amorphous insulators on monolayer channels", "design": {"channel": "WSe2", "host": "Nb", "guest": "Zr", "share": 0.2, "nitrogen": 0}, "what": "one periodic stack of amorphous Nb₀.₈Zr₀.₂O₂.₄ and monolayer WSe₂, with two interfaces", "formula": "Nb28W12Zr7H8O88Se24", "method": "A stack is periodic, with one perfect trigonal prismatic sheet of 12 formula units between the two faces of a film of the insulator. The film was melted and quenched alone by the learned potential PET-MAD, with every mass set to 25 u, and four hydrogens on each face, which extra anions balance (two H₂O in an oxide). Restraints kept it within 21 Å, the anions apart, and each hydrogen on an anion near its face. That potential, with D3's dispersion, laid the sheet on the film and set the stack's height. Then r²SCAN+rVV10 relaxed its atoms for up to about eight steps at Γ, and r²SCAN at one other k-point lined up the sheet and the film's middle by the potentials at their atoms. The insulator's edges are medians over 6 cells of the glass alone, which PET-MAD quenched and r²SCAN relaxed. They are from PBE0 with 1/ε∞ of exact exchange, in one snapshot of PET-MAD's zero-point and 300 K vibrations. The sheet is cut from the 2H crystal, as r²SCAN+rVV10 relaxes that. Its edges are the free sheet's in HSE06, each moved as spin–orbit coupling moves r²SCAN's. The code is our DFT code, but for the crystal, the spin–orbit shifts and the glass's ε∞, which are VASP's.", "check_against_measurements": {"summary": "This method failed its check, against 20 barriers for holes by photoemission on MoS₂ and WS₂ of one or more layers. A change of insulator was 1.31 eV off (root mean square), where 0.5 was allowed and predicting no change gives 1.28. The values were 1.0 eV off, and the worst, one each of TiO₂ and ZnO, 2.5 eV. Three changes of channel on silica were 0.95 eV off, against 0.57. Six conduction edges by internal photoemission were from 0.4 eV too low to 1.4 eV too high. These figures are from before hydrogen was tethered to the anions in the melt. The channel's gap, which the barrier for electrons subtracts, is unchecked, as are the density, the permittivity and the bonds.", "properties": {}}, "caveats": ["The barriers rest on the dipoles of the film's faces, which the potential and the assumed amount of hydrogen set, and the standard errors leave that out. The potential feels no long-range field, and nothing keeps a film unpolarised. So a stack's barriers are for the film's middle, between faces whose own can differ by 2 eV. An insulator that is grown on a sheet may meet it quite differently, and its screening of the sheet's gap isn't included.", "A stack has a gap if r²SCAN gives it over 0.3 eV at its one k-point. The others are averaged in, and the mean is unsound if they are the majority.", "By our own rule, a cell is partly crystallised if its cations' strongest Bragg peak is over half a perfect crystal's. Glassy ones have 0.15 to 0.4 of it, and some lie between.", "The hybrid's gaps of these glasses can miss those of real films by about 2 eV either way. Silica's is 9.9 eV against a measured 8.9 (Afanas'ev and Stesmans, 2000).", "The quick quench leaves defects in some films, such as molecules of water, or silicon with under four anions."], "this_stack": {"electron_barrier_ev": -0.86, "hole_barrier_ev": 4.215, "r2scan_gap_at_one_k_point_ev": 0.618}, "mean_of_all_stacks": {"electron_barrier_ev": -0.336, "hole_barrier_ev": 3.692, "percent_with_a_gap": 93.75}, "partly_crystallised": false, "strongest_bragg_peak_of_the_cations": 0.202, "closest_pair_across_without_hydrogen": {"atoms": "Se–O", "angstrom": 2.85}, "hydrogens_on_no_anion": 0, "oxygens_with_two_or_more_hydrogens": 1, "quench_ps": 14.1, "structure_from_learned_potential": {"lattice_angstrom": [[11.424, 0.0, 0.0], [-5.712, 9.894, 0.0], [0.0, 0.0, 26.015]], "sites_fractional": [["W", 0.1662, 0.6719, 0.0549], ["Se", 0.8343, 0.3384, 0.9905], ["Se", 0.833, 0.3381, 0.1184], ["W", 0.3327, 0.0041, 0.0547], ["Se", 0.0002, 0.6711, 0.9903], ["Se", 0.9993, 0.6715, 0.1187], ["W", 0.1668, 0.171, 0.0552], ["Se", 0.8334, 0.838, 0.9904], ["Se", 0.8336, 0.8378, 0.118], ["W", 0.334, 0.5059, 0.0552], ["Se", 0.0009, 0.172, 0.9913], ["Se", 0.9994, 0.1713, 0.1185], ["W", 0.4997, 0.8377, 0.054], ["Se", 0.1673, 0.5064, 0.9919], ["Se", 0.1664, 0.5051, 0.1192], ["W", 0.5019, 0.3384, 0.0554], ["Se", 0.1668, 0.0051, 0.9907], ["Se", 0.1661, 0.0039, 0.1187], ["W", 0.6671, 0.6712, 0.0545], ["Se", 0.3356, 0.3386, 0.9926], ["Se", 0.3338, 0.3384, 0.119], ["W", 0.8333, 0.0043, 0.0545], ["Se", 0.4997, 0.6703, 0.9907], ["Se", 0.5013, 0.6729, 0.1186], ["W", 0.6669, 0.1721, 0.0542], ["Se", 0.3326, 0.8377, 0.9905], ["Se", 0.334, 0.8379, 0.118], ["W", 0.8334, 0.5047, 0.0545], ["Se", 0.4995, 0.1716, 0.9909], ["Se", 0.5003, 0.1706, 0.1186], ["W", 0.9998, 0.8375, 0.0543], ["Se", 0.6667, 0.5043, 0.9906], ["Se", 0.6679, 0.5058, 0.119], ["W", 0.0003, 0.339, 0.0549], ["Se", 0.6673, 0.0049, 0.9904], ["Se", 0.666, 0.0052, 0.1173], ["Nb", 0.3891, 0.5299, 0.7051], ["O", 0.2777, 0.3333, 0.7164], ["O", 0.5287, 0.305, 0.6555], ["O", 0.9949, 0.1493, 0.704], ["O", 0.5536, 0.7177, 0.8581], ["Nb", 0.3865, 0.5891, 0.4674], ["O", 0.1902, 0.8392, 0.825], ["O", 0.2996, 0.315, 0.8224], ["O", 0.986, 0.4187, 0.8343], ["O", 0.463, 0.8846, 0.7909], ["O", 0.184, 0.2248, 0.506], ["Nb", 0.2297, 0.9556, 0.4465], ["O", 0.3068, 0.5262, 0.7778], ["Nb", 0.6343, 0.3876, 0.5972], ["O", 0.5731, 0.4961, 0.5735], ["Nb", 0.989, 0.0779, 0.7668], ["O", 0.0501, 0.5081, 0.6351], ["O", 0.6622, 0.9349, 0.6941], ["Nb", 0.3571, 0.2844, 0.4319], ["Nb", 0.949, 0.5458, 0.5772], ["O", 0.8048, 0.5053, 0.6293], ["O", 0.5878, 0.0997, 0.8716], ["Zr", 0.9768, 0.2935, 0.6577], ["O", 0.692, 0.8154, 0.576], ["O", 0.9358, 0.0214, 0.4088], ["Nb", 0.4556, 0.9506, 0.2794], ["O", 0.341, 0.489, 0.5363], ["O", 0.762, 0.1635, 0.773], ["O", 0.3178, 0.178, 0.2449], ["O", 0.9492, 0.6943, 0.54], ["O", 0.2912, 0.6073, 0.689], ["Zr", 0.7076, 0.7947, 0.7166], ["O", 0.1652, 0.7592, 0.7127], ["O", 0.0221, 0.2146, 0.8111], ["O", 0.9531, 0.272, 0.3548], ["O", 0.6581, 0.2469, 0.4494], ["O", 0.5031, 0.0579, 0.6792], ["O", 0.1966, 0.3164, 0.4087], ["Nb", 0.8722, 0.9385, 0.6005], ["O", 0.5103, 0.8209, 0.2584], ["O", 0.534, 0.1879, 0.5753], ["O", 0.1909, 0.3682, 0.9034], ["Zr", 0.5196, 0.1118, 0.5034], ["O", 0.0103, 0.8455, 0.7376], ["O", 0.9859, 0.4176, 0.5409], ["Zr", 0.1669, 0.413, 0.8332], ["Nb", 0.2636, 0.6994, 0.3861], ["Nb", 0.655, 0.0573, 0.6501], ["O", 0.8929, 0.5335, 0.7489], ["O", 0.769, 0.4043, 0.5394], ["Nb", 0.117, 0.8535, 0.5596], ["Nb", 0.5836, 0.1929, 0.3788], ["O", 0.1694, 0.7849, 0.4166], ["O", 0.5151, 0.4094, 0.7535], ["O", 0.5195, 0.7134, 0.5146], ["O", 0.069, 0.9327, 0.4897], ["O", 0.4921, 0.921, 0.4985], ["O", 0.2846, 0.9557, 0.5166], ["Nb", 0.8526, 0.3167, 0.4909], ["O", 0.8258, 0.0368, 0.3096], ["Nb", 0.6911, 0.8534, 0.2672], ["Zr", 0.2134, 0.9268, 0.76], ["O", 0.7066, 0.589, 0.8309], ["Nb", 0.0236, 0.0805, 0.473], ["O", 0.6944, 0.9009, 0.4518], ["Nb", 0.9545, 0.6916, 0.7012], ["Nb", 0.6469, 0.9252, 0.5187], ["O", 0.4228, 0.2383, 0.4867], ["O", 0.8891, 0.007, 0.5223], ["O", 0.4273, 0.7215, 0.4132], ["O", 0.6355, 0.084, 0.2653], ["Nb", 0.0673, 0.3706, 0.4066], ["O", 0.6634, 0.0639, 0.3779], ["O", 0.8233, 0.9183, 0.7747], ["O", 0.1524, 0.0723, 0.7798], ["Nb", 0.3841, 0.111, 0.6409], ["O", 0.332, 0.8059, 0.3289], ["O", 0.6997, 0.7152, 0.2467], ["O", 0.3871, 0.7074, 0.6028], ["Nb", 0.8788, 0.3552, 0.7774], ["O", 0.414, 0.0411, 0.4297], ["O", 0.3471, 0.9617, 0.2282], ["O", 0.0241, 0.7251, 0.6331], ["O", 0.7953, 0.972, 0.2113], ["O", 0.0484, 0.9588, 0.5895], ["Nb", 0.3367, 0.2513, 0.7661], ["Nb", 0.4888, 0.6301, 0.5888], ["O", 0.274, 0.9216, 0.6158], ["O", 0.2729, 0.6321, 0.8533], ["O", 0.6921, 0.332, 0.7945], ["O", 0.4542, 0.0741, 0.3288], ["O", 0.3593, 0.4575, 0.6284], ["O", 0.7855, 0.2481, 0.6524], ["O", 0.5575, 0.6534, 0.6608], ["O", 0.9042, 0.2808, 0.2449], ["Nb", 0.8124, 0.2025, 0.2992], ["Zr", 0.2189, 0.7044, 0.6403], ["Zr", 0.5691, 0.0944, 0.7984], ["O", 0.2037, 0.094, 0.4172], ["Nb", 0.4237, 0.7081, 0.8117], ["Nb", 0.6978, 0.5005, 0.7756], ["O", 0.4746, 0.2858, 0.3823], ["O", 0.4048, 0.1167, 0.7835], ["O", 0.8544, 0.0814, 0.6216], ["Nb", 0.7539, 0.9632, 0.3832], ["O", 0.4475, 0.4813, 0.4397], ["O", 0.302, 0.1914, 0.5976], ["O", 0.851, 0.8401, 0.6595], ["O", 0.0051, 0.3788, 0.7281], ["O", 0.5309, 0.6746, 0.754], ["O", 0.7225, 0.1278, 0.5142], ["O", 0.1519, 0.5333, 0.3583], ["O", 0.6713, 0.8085, 0.3457], ["O", 0.9665, 0.2352, 0.4653], ["O", 0.932, 0.4248, 0.435], ["O", 0.7624, 0.6397, 0.7208], ["O", 0.2845, 0.0886, 0.6988], ["O", 0.592, 0.9732, 0.5897], ["O", 0.1518, 0.6936, 0.565], ["O", 0.7211, 0.2974, 0.3342], ["Nb", 0.2539, 0.315, 0.5738], ["O", 0.0971, 0.2793, 0.6023], ["O", 0.2076, 0.5454, 0.4539], ["H", 0.3243, 0.0347, 0.2306], ["H", 0.2401, 0.163, 0.2646], ["H", 0.3934, 0.2272, 0.2678], ["H", 0.8359, 0.0688, 0.2146], ["H", 0.1974, 0.7696, 0.8434], ["H", 0.237, 0.3171, 0.9041], ["H", 0.5549, 0.122, 0.9019], ["H", 0.6199, 0.6893, 0.851]]}, "structure_after_r2scan": {"lattice_angstrom": [[11.424, 0.0, 0.0], [-5.712, 9.894, 0.0], [0.0, 0.0, 26.015]], "sites_fractional": [["W", 0.1772, 0.6723, 0.0549], ["Se", 0.8455, 0.3386, 0.9895], ["Se", 0.8433, 0.3378, 0.1183], ["W", 0.344, 0.0041, 0.0542], ["Se", 0.0112, 0.6714, 0.9899], ["Se", 0.0096, 0.6713, 0.1186], ["W", 0.1768, 0.1705, 0.0547], ["Se", 0.8438, 0.8376, 0.9896], ["Se", 0.8439, 0.8368, 0.1181], ["W", 0.3439, 0.5059, 0.0548], ["Se", 0.01, 0.1706, 0.9906], ["Se", 0.0099, 0.1707, 0.1187], ["W", 0.5105, 0.8374, 0.0537], ["Se", 0.1773, 0.5076, 0.9914], ["Se", 0.1769, 0.5051, 0.1192], ["W", 0.5124, 0.3387, 0.0545], ["Se", 0.1774, 0.005, 0.9901], ["Se", 0.1771, 0.0034, 0.1185], ["W", 0.6773, 0.6708, 0.054], ["Se", 0.345, 0.3384, 0.9916], ["Se", 0.3447, 0.3387, 0.1185], ["W", 0.8436, 0.0036, 0.0543], ["Se", 0.5099, 0.6702, 0.9898], ["Se", 0.512, 0.6725, 0.1186], ["W", 0.678, 0.1717, 0.0535], ["Se", 0.3433, 0.8373, 0.9897], ["Se", 0.3453, 0.8379, 0.1182], ["W", 0.844, 0.5045, 0.054], ["Se", 0.5104, 0.1714, 0.9902], ["Se", 0.5117, 0.1712, 0.1182], ["W", 0.0104, 0.8376, 0.054], ["Se", 0.6779, 0.5046, 0.9897], ["Se", 0.6782, 0.5051, 0.1186], ["W", 0.0108, 0.3383, 0.0546], ["Se", 0.6777, 0.0039, 0.9896], ["Se", 0.6762, 0.0051, 0.1175], ["Nb", 0.3746, 0.5176, 0.7071], ["O", 0.2651, 0.324, 0.7141], ["O", 0.5247, 0.316, 0.6542], ["O", 0.9874, 0.1521, 0.7062], ["O", 0.5375, 0.7108, 0.8595], ["Nb", 0.3828, 0.5912, 0.4671], ["O", 0.1774, 0.8229, 0.8241], ["O", 0.2671, 0.295, 0.8195], ["O", 0.9689, 0.4172, 0.8314], ["O", 0.4577, 0.8845, 0.7953], ["O", 0.1833, 0.2279, 0.5047], ["Nb", 0.2346, 0.9651, 0.4452], ["O", 0.294, 0.5177, 0.7785], ["Nb", 0.6321, 0.3944, 0.5957], ["O", 0.5707, 0.5009, 0.5705], ["Nb", 0.9757, 0.0751, 0.7684], ["O", 0.0444, 0.5058, 0.6336], ["O", 0.6476, 0.9329, 0.6951], ["Nb", 0.3648, 0.2942, 0.4314], ["Nb", 0.9529, 0.552, 0.5779], ["O", 0.801, 0.517, 0.6304], ["O", 0.592, 0.1056, 0.8723], ["Zr", 0.9808, 0.2975, 0.6587], ["O", 0.6843, 0.8085, 0.5769], ["O", 0.9401, 0.0232, 0.4121], ["Nb", 0.4602, 0.9474, 0.2783], ["O", 0.335, 0.4909, 0.5355], ["O", 0.7492, 0.1634, 0.7672], ["O", 0.3296, 0.1777, 0.234], ["O", 0.9497, 0.701, 0.5436], ["O", 0.2694, 0.5817, 0.6864], ["Zr", 0.686, 0.7889, 0.7167], ["O", 0.2435, 0.8048, 0.7095], ["O", 0.9977, 0.205, 0.8137], ["O", 0.9593, 0.27, 0.3558], ["O", 0.6614, 0.2551, 0.451], ["O", 0.5075, 0.0738, 0.6777], ["O", 0.2093, 0.3349, 0.41], ["Nb", 0.8666, 0.9259, 0.6018], ["O", 0.5119, 0.8182, 0.26], ["O", 0.5348, 0.1951, 0.5753], ["O", 0.1768, 0.363, 0.902], ["Zr", 0.5217, 0.1173, 0.5035], ["O", 0.0103, 0.8006, 0.7354], ["O", 0.9926, 0.4338, 0.5367], ["Zr", 0.1497, 0.4055, 0.8339], ["Nb", 0.2617, 0.7027, 0.3859], ["Nb", 0.6532, 0.0613, 0.6507], ["O", 0.8585, 0.5178, 0.7418], ["O", 0.7712, 0.4086, 0.5419], ["Nb", 0.1257, 0.8602, 0.5602], ["Nb", 0.5906, 0.1993, 0.3781], ["O", 0.1714, 0.7918, 0.4169], ["O", 0.4923, 0.4023, 0.7571], ["O", 0.5099, 0.7172, 0.5149], ["O", 0.0735, 0.9384, 0.4908], ["O", 0.4938, 0.9272, 0.4978], ["O", 0.2902, 0.9648, 0.5153], ["Nb", 0.8531, 0.3198, 0.4902], ["O", 0.8326, 0.0349, 0.3131], ["Nb", 0.6977, 0.8562, 0.2703], ["Zr", 0.2133, 0.9152, 0.7601], ["O", 0.688, 0.5807, 0.834], ["Nb", 0.0217, 0.0788, 0.4763], ["O", 0.7005, 0.9039, 0.4551], ["Nb", 0.8987, 0.6711, 0.6927], ["Nb", 0.6455, 0.9268, 0.5195], ["O", 0.4247, 0.2439, 0.4868], ["O", 0.8886, 0.0052, 0.527], ["O", 0.4257, 0.7254, 0.4138], ["O", 0.6456, 0.0808, 0.2674], ["Nb", 0.0696, 0.3751, 0.4071], ["O", 0.6715, 0.0721, 0.3832], ["O", 0.817, 0.9074, 0.7715], ["O", 0.1305, 0.0546, 0.7743], ["Nb", 0.3832, 0.1193, 0.6411], ["O", 0.3319, 0.8099, 0.3292], ["O", 0.7159, 0.7198, 0.258], ["O", 0.3859, 0.7111, 0.6046], ["Nb", 0.8651, 0.3553, 0.7745], ["O", 0.4179, 0.0469, 0.4291], ["O", 0.3571, 0.9638, 0.2276], ["O", 0.0303, 0.7224, 0.6382], ["O", 0.8001, 0.9648, 0.2133], ["O", 0.0439, 0.953, 0.5925], ["Nb", 0.3183, 0.2362, 0.7656], ["Nb", 0.4816, 0.6294, 0.5888], ["O", 0.2748, 0.9338, 0.6131], ["O", 0.2551, 0.6245, 0.8524], ["O", 0.6767, 0.3257, 0.7973], ["O", 0.4681, 0.0775, 0.329], ["O", 0.3532, 0.4525, 0.6265], ["O", 0.7906, 0.2496, 0.6492], ["O", 0.5435, 0.6459, 0.6613], ["O", 0.9164, 0.2813, 0.246], ["Nb", 0.8204, 0.2027, 0.2988], ["Zr", 0.2201, 0.7076, 0.6439], ["Zr", 0.5627, 0.0937, 0.8008], ["O", 0.2091, 0.1041, 0.4169], ["Nb", 0.4093, 0.7038, 0.8136], ["Nb", 0.675, 0.4896, 0.7792], ["O", 0.4833, 0.2937, 0.3828], ["O", 0.3917, 0.1097, 0.7853], ["O", 0.8508, 0.065, 0.6261], ["Nb", 0.7569, 0.9685, 0.3849], ["O", 0.4559, 0.4894, 0.4422], ["O", 0.2967, 0.1921, 0.5958], ["O", 0.8391, 0.8106, 0.6604], ["O", 0.0009, 0.3833, 0.7284], ["O", 0.5128, 0.6748, 0.7541], ["O", 0.7248, 0.1316, 0.5153], ["O", 0.1494, 0.5365, 0.3581], ["O", 0.6603, 0.8129, 0.35], ["O", 0.9677, 0.2389, 0.466], ["O", 0.9296, 0.4239, 0.433], ["O", 0.7224, 0.626, 0.7241], ["O", 0.2834, 0.0945, 0.6986], ["O", 0.5919, 0.9767, 0.5905], ["O", 0.1553, 0.7022, 0.5658], ["O", 0.7297, 0.2989, 0.334], ["Nb", 0.2489, 0.3164, 0.5732], ["O", 0.0886, 0.2755, 0.6005], ["O", 0.2047, 0.5526, 0.4542], ["H", 0.3403, 0.042, 0.2273], ["H", 0.2432, 0.1696, 0.2414], ["H", 0.3937, 0.246, 0.2569], ["H", 0.8443, 0.0621, 0.2106], ["H", 0.1792, 0.7563, 0.8464], ["H", 0.2407, 0.3376, 0.9144], ["H", 0.5851, 0.1363, 0.9062], ["H", 0.6012, 0.678, 0.8542]]}, "definitions": "The barrier for holes is the channel's valence edge less the insulator's, and that for electrons is the insulator's conduction edge less the channel's. By our own rule, the glass's valence edge passes over one filled level for every 20 anions, which in oxides usually puts it 0.2 to 0.7 eV under the highest, and with nitrogen can put it further. Its conduction edge passes over up to as many empty levels that are spread over fewer than ten atoms.", "run_times": ["r²SCAN and HSE06 on the channel in our DFT code, 2 runs (3 to 12 atoms): 24 to 45 s each on 16 vCPUs (AMD EPYC, Intel Xeon).", "melt, quench and vibrations of the glass with PET-MAD, 6 runs (102 atoms): 2,192 to 2,818 s each on 4 vCPUs (AMD EPYC).", "r²SCAN relaxation of the glass in our DFT code, 6 runs (102 atoms): 332 to 921 s each on 16 vCPUs (AMD EPYC, Intel Xeon).", "levels of the glass in our DFT code, once with HSE06 and twice with dielectric-dependent PBE0, 6 runs (102 atoms): 300 to 539 s each on 16 vCPUs (AMD EPYC).", "melt and quench of the film with PET-MAD, 16 runs (131 atoms): 1,866 to 2,802 s each on 4 vCPUs (AMD EPYC).", "relaxation of the sheet on the film with PET-MAD and D3, 16 runs (167 atoms): 266 to 1,051 s each on 4 vCPUs (AMD EPYC).", "r²SCAN+rVV10 relaxation of the stack in our DFT code, 16 runs (167 atoms): 84 to 233 s each on 16 vCPUs (AMD EPYC, Intel Xeon)."]}